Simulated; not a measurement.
{"formula": "BP", "space_group": "P6_3mc", "property": "dielectric response", "method": {"name": "r²SCAN perturbation theory, at 0 K", "program": "dft", "known_error": "In our tests against measurements, in r²SCAN, electronic permittivities of main-group and closed-shell compounds were typically 4% too high (65 crystals), and static ones under 20 were 4% off (85, mostly measured at room temperature)."}, "notes": ["In our tests on crystals that have gaps under 1.5 eV and no Pb or Bi, the electronic permittivity was up to 40% off.", "The indices and the reflectance, at normal incidence, hold well below the gap and above the vibrations, and the polarisability is by Clausius and Mossotti's relation. A single permittivity is a mean over directions, and the single index and the reflectance follow from the mean electronic permittivity. The principal indices are listed lowest first, and the birefringence is their spread.", "Tensors have x along a and y in the plane of a and b, and a Born tensor is that of the atom at its site's listed position, with a row for each direction of the field.", "The listed frequencies are harmonic, at Γ and transverse, with each degenerate set given once. Stability away from Γ wasn't calculated.", "The static permittivity is for a cell that keeps its shape, so it leaves out any part from a piezoelectric strain.", "The remaining notes are on the crystal's structure and ground state.", "A real form can lie above another if it is made at high pressure or temperature. DFT can also misrank two forms, as r²SCAN puts rutile above anatase, and hcp Co above bcc.", "The gap in r²SCAN is typically 20 to 30% too narrow, by our tests."], "structure": {"cell": {"a": 3.191, "c": 5.295}, "sites": [["B", "2b", "1/3", "2/3", 0], ["P", "2b", "1/3", "2/3", 0.3742]], "relaxed_in": "r²SCAN", "starting_structure": "a calculated one from the Materials Project"}, "values": {"static_permittivity": 8.77, "electronic_permittivity": 8.68, "ionic_permittivity": 0.09, "refractive_index": 2.95, "principal_refractive_indices": [2.916, 2.916, 3.003], "birefringence": 0.087, "reflectance_below_the_gap": 0.243, "electronic_polarisability_Å3_per_formula_unit": 4.01, "static_permittivity_tensor": [[8.6, 0, 0], [0, 8.6, 0], [0, 0, 9.11]], "electronic_permittivity_tensor": [[8.5, 0, 0], [0, 8.5, 0], [0, 0, 9.02]], "born_charges_e": [{"site": "B", "mean": -0.49, "tensor": [[-0.49, 0, 0], [0, -0.49, 0], [0, 0, -0.48]]}, {"site": "P", "mean": 0.49, "tensor": [[0.49, 0, 0], [0, 0.49, 0], [0, 0, 0.48]]}], "infrared_active_frequencies_cm-1": [806, 815], "permittivity_that_each_adds": [0.03, 0.06], "other_optical_frequencies_cm-1": [224, 521, 769, 771], "highest_polar_longitudinal_frequency_cm-1": 820}, "measured": ["Measured on BP (zincblende, F-43m): electronic permittivity 8.6.", "Measured on BP (zinc-blende, F-43m): electronic permittivity 8.2.", "Measured on BP (zinc blende, F-43m): highest zone-centre phonon 794 cm⁻¹ (300 K, Raman scattering).", "Measured on BP (F-43m): refractive index 3 (at 632.8 nm, 298 K, Brewster angle).", "Measured on BP (F-43m): refractive index 2.98 (single crystal, Brewster angle at 778 nm).", "Measured on BP (F-43m): refractive index 3.25 (at 589 nm).", "Measured on BP (zincblende, F-43m): static permittivity 11 (300 K).", "Measured on BP (cubic, F-43m): static permittivity 11 (298 K).", "Measured on BP (zincblende, F-43m): zone-centre LO phonon 103.4 meV, or 834 cm⁻¹ (300 K, Raman).", "Measured on BP (zincblende, F-43m): zone-centre LO phonon 103.4 meV (300 K, Raman).", "Measured on BP (zincblende, F-43m): zone-centre LO phonon 829 cm⁻¹."], "ground_state": {"method": "r²SCAN", "program": "dft", "energy_above_hull_meV_per_atom": 14, "magnetic_order": "none"}, "notes_on_the_results": {"notes": ["Of the 0.09 that the ions add to the mean permittivity, 0.06 comes from the vibration at 815 cm⁻¹ (kinetic energy 74% B and 26% P) and 0.03 from that at 806 cm⁻¹ (74% B and 26% P). The polar vibrations' mean frequency, weighted by what each adds and taken over inverse squares, is 812 cm⁻¹.", "The lowest optical vibration's kinetic energy is 76% P and 24% B, and the highest one's 74% B and 26% P.", "The remaining notes are on the crystal's structure and ground state.", "The crystal lies 14 meV per atom above another structure of this formula, a measured one (COD 1541726) in space group F-43m."]}, "run_times": {"this_property": ["r²SCAN DFPT Γ-point phonons, permittivity and Born charges with their ground state (4 atoms, 405 k-points, 600-point k-mesh for the field's response in a reduced basis): 21 s on 4 vCPUs (AMD EPYC)."]}}